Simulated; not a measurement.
{"formula": "Na3WO3F3", "space_group": "R3", "property": "relaxed structure and formation energy", "method": {"name": "r²SCAN", "program": "dft", "known_error": "On oxides and halides in our tests, it missed measured formation enthalpies by 0.07 eV per atom and volumes by 1% on average. Its competing phases and elements may have used any of our builds. Put on one zero, their energies agreed within 0.13 meV per atom in nine of ten, but about one magnetic run in fifty ended in another state."}, "notes": ["A learned potential took the relaxation's first steps, and DFT finished it. No distortion of lower symmetry was looked for, except any that an order of spins or orbitals brings, so the crystal may be unstable against one.", "The values with spin–orbit coupling rest on a further run, with no atom moved. All the others leave it out.", "The hull is built from a list of measured and predicted phases of these elements, in the same method. Most of those were relaxed by a learned potential and then loosely by DFT, which in a few left the potential's cell as it was.", "In our tests the cohesive energies of 22 transition metals missed by 0.4 eV per atom on average, and a compound carries its elements' errors in proportion.", "A label such as Na1 counts that element's sites, in the structure's order.", "The formation energy is relative to bcc Na, bcc W, O₂ molecules and F₂ molecules.", "Our list of phases has no other structure of this formula, so none was compared.", "In a wide-gap oxide of Ti, V, Nb, Ta, Mo or W, the gap in r²SCAN is typically 0 to 15% below the measured edge of absorption, by our tests."], "values": {"formation_energy_eV_per_atom": -2.719, "energy_above_hull_meV_per_atom": 0, "cohesive_energy_eV_per_atom": 4.95, "band_gap_eV": 5.04, "gap_is_direct": false, "least_direct_gap_eV": 5.23, "density_g_per_cm3": 4.51, "volume_Å3_per_atom": 13.18, "magnetic_order": "none", "formation_energy_with_spin_orbit_eV_per_atom": -2.713, "band_gap_with_spin_orbit_eV": 4.96, "least_direct_gap_with_spin_orbit_eV": 5.12, "dimensions_of_bonding": 3, "is_polar": true, "nearest_neighbours_Å": {"W–O": 1.77, "W–F": 2.1, "Na–F": 2.27, "Na–O": 2.33}, "neighbours": {"Na1": "3 F at 2.28 Å and 3 O at 2.45 Å", "Na2": "3 F at 2.27 Å and 3 O at 2.40 Å [NaF₃O₃ octahedron, angles 84 to 99°]", "Na3": "3 O at 2.33 Å and 3 F at 2.35 Å [NaO₃F₃ octahedron, angles 66 to 109°]", "W": "3 O at 1.77 Å and 3 F at 2.10 Å [WO₃F₃ octahedron, uneven bonds, angles 75 to 103°]", "O": "1 W at 1.77 Å and 3 Na (1 at 2.33, 1 at 2.40 and 1 at 2.45 Å)", "F": "1 W at 2.10 Å and 3 Na (1 at 2.27, 1 at 2.28 and 1 at 2.35 Å)"}, "shortest_distances_of_other_pairs_Å": {"Na–Na": 3.13, "Na–W": 3.31}, "lowest_mixture_of_other_formulas": [{"formula": "NaF", "space_group": "Fm-3m", "share_of_atoms": 0.6, "formation_energy_eV_per_atom": -2.951, "structure_is_from": "the Materials Project"}, {"formula": "WO3", "space_group": "Pbcn", "share_of_atoms": 0.4, "formation_energy_eV_per_atom": -2.313, "structure_is_from": "the Materials Project"}], "energy_above_that_mixture_meV_per_atom": -23}, "structure": {"cell": {"a": 5.591, "c": 14.602}, "sites": [["Na", "3a", 0, 0, 0], ["Na", "3a", 0, 0, 0.2141], ["Na", "3a", 0, 0, 0.4977], ["W", "3a", 0, 0, 0.7244], ["O", "9b", 0.0277, 0.405, 0.443], ["F", "9b", 0.0822, 0.6925, 0.2893]], "relaxed_in": "r²SCAN", "before_relaxation": {"source": "a calculated one, made by putting other elements into a structure from the Materials Project or the Crystallography Open Database and relaxing it with the learned potential PET-OMat", "space_group": "R3", "cell": {"a": 5.716, "c": 14.897}, "sites": [["Na", "3a", 0, 0, 0], ["Na", "3a", 0, 0, 0.2107], ["Na", "3a", 0, 0, 0.4926], ["W", "3a", 0, 0, 0.7209], ["O", "9b", 0.0288, 0.4048, 0.4408], ["F", "9b", 0.0832, 0.6928, 0.2879]]}}, "notes_on_the_results": {"notes": ["Through its 3 O and 3 F, Na1 shares a face with 1 Na, edges with 3 W, and corners with 9 Na (Na–F/O–Na 108 to 123°). Through its 3 O and 3 F, Na2 shares a face with 1 Na, edges with 3 Na, and corners with 3 Na (Na–F–Na 108°) and 6 W. Through its 3 O and 3 F, Na3 shares a face with 1 W, edges with 3 Na, and corners with 6 Na (Na–O/F–Na 115 to 123°) and 3 W. Through its 3 O and 3 F, W shares a face with 1 Na, edges with 3 Na, and corners with 9 Na.", "The relaxed crystal is itself among the listed phases, one from OQMD.", "No moments survive from a start with parallel spins.", "The band gap is indirect, from a point near k = (0.31, 0.33, 0.6) to the zone-boundary point k = (0, 0, 1.5). The least direct gap lies at a point near k = (0, 0, 1). Here k is in the reciprocal axes of the conventional cell."]}, "run_times": {"relaxation_and_ground_state": ["r²SCAN single point, 2 runs (10 atoms): 8 s (4×4×4 k-mesh, spin-polarised) and 16 s (7×7×7 k-mesh) on 4 vCPUs (AMD EPYC).", "r²SCAN relaxation (10 atoms, 4×4×4 k-mesh, 5 steps): 7 s on 4 vCPUs (Intel Xeon 6975P-C).", "r²SCAN single point with band energies, 3 runs (10 atoms, 4×4×4 k-mesh): from 7 s (bands at 26 k-points) to 16 s (bands at 48 k-points) on 4 vCPUs, summing to 34 s.", "r²SCAN single point (10 atoms, 4×4×4 k-mesh): 8 s on 4 vCPUs (Intel Xeon).", "r²SCAN+SOC single point with band energies (10 atoms, 4×4×4 k-mesh, bands at 11 k-points): 5 s on 16 vCPUs (AMD EPYC).", "Together these used 6.2 vCPU-minutes."]}}